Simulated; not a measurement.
{"formula": "La8GaAl2", "space_group": "C2/m", "property": "relaxed structure and formation energy", "method": {"name": "r²SCAN", "program": "dft", "known_error": "On alloys and other crystals with few anions or none in our tests, it missed measured formation enthalpies by 0.05 eV per atom and volumes by 1.5% on average. Its competing phases and elements may have used any of our builds. Put on one zero, their energies agreed within 0.13 meV per atom in nine of ten, but about one magnetic run in fifty ended in another state."}, "notes": ["The hull is built from a list of measured and predicted phases of these elements, in the same method. Most of those were relaxed by a learned potential and then loosely by DFT, which in a few left the potential's cell as it was.", "The states at the Fermi level are averaged over about 0.1 eV.", "A label such as La1 counts that element's sites, in the structure's order.", "The formation energy is relative to double hcp La, α-Ga and fcc Al.", "Our list of phases has no other structure of this formula, so none was compared."], "values": {"formation_energy_eV_per_atom": -0.29, "energy_above_hull_meV_per_atom": 34, "cohesive_energy_eV_per_atom": 4.06, "band_gap_eV": 0.0, "states_at_fermi_level_per_eV_per_atom": 0.94, "unenhanced_sommerfeld_coefficient_mJ_per_K2_per_mol_of_atoms": 2.22, "density_g_per_cm3": 5.94, "volume_Å3_per_atom": 31.39, "magnetic_order": "none", "dimensions_of_bonding": 3, "is_polar": false, "nearest_neighbours_Å": {"La–Ga": 3.15, "La–Al": 3.27}, "neighbours": {"La1": "1 Ga at 3.15 Å, 2 Al at 3.27 Å and 7 La at 3.28 to 3.89 Å", "La2": "1 Ga at 3.15 Å, 3 Al (2 at 3.29 and 1 at 3.32 Å) and 6 La at 3.36 to 3.76 Å", "La3": "3 Al (1 at 3.31 and 2 at 3.44 Å) and 9 La at 3.54 to 4.01 Å", "La4": "2 Ga at 3.24 Å, 7 La (2 at 3.28 and 5 at 3.69 to 3.83 Å) and 2 Al at 3.42 and 3.79 Å", "Ga": "8 La (4 at 3.15 and 4 at 3.24 Å)", "Al": "10 La at 3.27 to 3.79 Å"}, "lowest_mixture_of_other_formulas": [{"formula": "La3Al", "space_group": "P6_3/mmc", "share_of_atoms": 0.727, "formation_energy_eV_per_atom": -0.259, "structure_is_from": "the Materials Project"}, {"formula": "La5Ga3", "space_group": "P4/ncc", "share_of_atoms": 0.182, "formation_energy_eV_per_atom": -0.557, "structure_is_from": "the Materials Project"}, {"formula": "La3Ga", "space_group": "P2_1/c", "share_of_atoms": 0.091, "formation_energy_eV_per_atom": -0.38, "structure_is_from": "our own calculations"}], "energy_above_that_mixture_meV_per_atom": 34}, "structure": {"cell": {"a": 18.8, "b": 5.315, "c": 7.452, "beta": 111.97}, "sites": [["La", "4i", 0.0944, 0, 0.4494], ["La", "4i", 0.1563, 0, 0.9352], ["La", "4i", 0.2947, 0, 0.7144], ["La", "4i", 0.4958, 0, 0.2434], ["Ga", "2a", 0, 0, 0], ["Al", "4i", 0.3241, 0, 0.3028]], "relaxed_in": "r²SCAN", "before_relaxation": {"source": "a calculated one from the Alexandria database", "space_group": "C2/m", "cell": {"a": 18.622, "b": 5.221, "c": 7.596, "beta": 111.09}, "sites": [["La", "4i", 0.0928, 0, 0.4507], ["La", "4i", 0.1606, 0, 0.9439], ["La", "4i", 0.297, 0, 0.7085], ["La", "4i", 0.4907, 0, 0.2384], ["Ga", "2a", 0, 0, 0], ["Al", "4i", 0.3229, 0, 0.3058]]}}, "notes_on_the_results": {"notes": ["DFT reaches this structure both by itself and after a learned potential has taken the relaxation's first steps. No distortion of lower symmetry was looked for, except any that an order of spins or orbitals brings, so the crystal may be unstable against one.", "No lower state came from starting with parallel or opposed spins."]}, "run_times": {"relaxation_and_ground_state": ["The learned potential PET-MAD, first guess at the structure, which DFT may not use (11 atoms): 10 s on 4 vCPUs (Intel Xeon).", "r²SCAN single point, 5 runs (11 atoms): from 17 s (96 k-points, light settings) to 91 s (36 k-points, spin-polarised) on 4 vCPUs, summing to 3.0 min.", "r²SCAN single point, 16 runs: from 16 s (11 atoms, 96 k-points, spin-polarised, light settings) to 34 s (22 atoms, 60 k-points, spin-polarised, light settings) on 16 vCPUs (AMD EPYC), summing to 5.6 min.", "r²SCAN relaxation, 3 runs (11 atoms): from 17 s (135 k-points, 5 steps) to 41 s (48 k-points, spin-polarised, 5 steps) on 16 vCPUs (AMD EPYC), summing to 93 s.", "r²SCAN single point with band energies (11 atoms, 144 k-points, bands at 193 k-points): 29 s on 16 vCPUs (AMD EPYC).", "Together these used 2.2 vCPU-hours."]}}